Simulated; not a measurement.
{"formula": "TiRu3O8", "space_group": "Immm", "property": "orbital make-up of the electronic states", "method": {"name": "r²SCAN, with Löwdin's projections of the states", "program": "our DFT code", "known_error": "In our tests on 61 crystals, our DFT code and VASP agreed within 0.05 eV on a centre and 1 point on a share nine times in ten, but another choice of orbitals often changes a share by 10 to 60% of itself, and typically moves a centre by 0.1 eV, or by 0.3 for an early metal's d and 0.7 for a metal's p."}, "notes": ["Our DFT code projects the states on free atoms' orbitals, made orthogonal by Löwdin's method, and our own script averages over energy, so counts and shares are approximate.", "A shell's centre is the mean energy of the middle 80% of its filled states, over all its element's atoms, and its marks are the means around their 10% and 90% points. Its count includes its share of the bonds, so a formally empty shell has one too.", "What a shell has below the lowest energy that is counted, as in the 2s bands of N, O and F, is left out, so its count can be short.", "Energies are from the Fermi level, and states are counted down to −12 eV. A shell may have gaps between its marks, so its centre is a mean and needn't be a level. Weight in a distant band can pull a mark far out, and the centre too.", "Densities of states are of both spins, and are converged to about 5%, except beside narrow peaks and in dips. Those at the Fermi level are averaged over about 0.1 eV, so beside a steep edge they take in its tail.", "The rest of the states lies in shells that aren't named, such as most elements' outer s, or in no orbital, as between the atoms. Most metals' empty p shells aren't projected on, so their neighbours' counts and shares take in part of that weight.", "The remaining notes are on the crystal's structure and ground state.", "Without a U, r²SCAN can turn an insulating oxide or halide with moments into a metal.", "r²SCAN can give a metal moments that are too large, or that the real one lacks, and can choose the wrong order."], "caution": "The crystal's structure or ground state is in some doubt; see the notes after the results.", "structure": {"cell": {"a": 5.901, "b": 6.562, "c": 6.548}, "sites": [["Ti", "2a", 0, 0, 0], ["Ru", "2b", 0, 0.5, 0.5], ["Ru", "4f", 0.2579, 0.5, 0], ["O", "4g", 0, 0.3082, 0], ["O", "4h", 0, 0.2101, 0.5], ["O", "8m", 0.2402, 0, 0.2002]], "relaxed_in": "r²SCAN", "starting_structure": "an ordered model of a disordered alloy, made by putting other elements into a structure from the Materials Project or the Crystallography Open Database and relaxing it with the learned potential PET-OMat"}, "values": {"filled_shells": {"Ti 3d": {"electrons_per_atom": 1.9, "centre_eV": -4.72, "lower_mark_eV": -7.1, "upper_mark_eV": -1.2}, "Ru 4d": {"electrons_per_atom": 5.9, "centre_eV": -3.7, "lower_mark_eV": -7.4, "upper_mark_eV": -0.5}, "O 2p": {"electrons_per_atom": 4.8, "centre_eV": -4.72, "lower_mark_eV": -7.3, "upper_mark_eV": -1.9}}, "states_at_the_fermi_level_per_eV_per_atom": 0.21, "mean_states_per_eV_per_atom_in_ranges_from_the_fermi_level": {"−1.5 to 0 eV": 0.53, "−0.3 to 0 eV": 0.27, "0 to 0.3 eV": 0.23, "0 to 1.5 eV": 0.35}, "shares_at_the_fermi_level_percent": {"Ru 4d": 69, "O 2p": 27, "Ti 3d": 2, "the rest": 2}, "states_at_the_fermi_level_per_eV_per_atom_of_its_element": {"Ti 3d": 0.06, "Ru 4d": 0.58, "O 2p": 0.084}}, "ground_state": {"method": "r²SCAN", "program": "our DFT code", "energy_above_hull_meV_per_atom": 43, "magnetic_order": "antiferromagnetic", "kind_of_order_is_decided_in_this_method": false}, "notes_on_the_results": {"notes": ["Within 1.5 eV of the Fermi level the density of states, per eV and atom and averaged over about 0.1 eV, is highest (0.68) at −1.30 eV. It stays above half of that from −1.58 to −0.28 eV. Within 1.5 eV of the Fermi level it is lowest (0.14) at +1.45 eV.", "The remaining notes are on the crystal's structure and ground state.", "The magnetic order is undecided, since the lowest states are too close to rank with confidence.", "The ground state leaves out spin–orbit coupling, which is strong on Ru, and can change or remove the moments, and with them the order and any gap."]}, "run_times": {"this_property": ["Our DFT code, r²SCAN single point with density of states (24 atoms, 6×6×6 k-mesh, 1,100-point k-mesh for the density of states, spin-polarised): 2.3 min on 16 vCPUs (Intel Xeon)."]}}